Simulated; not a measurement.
{"material": "amorphous Ge₀.₇Hf₀.₃O₂ on GaN", "family": "amorphous insulators on GaN and silicon carbide", "design": {"channel": "GaN", "host": "Ge", "guest": "Hf", "share": 0.3, "nitrogen": 0}, "what": "one cell of amorphous Ge₀.₇Hf₀.₃O₂", "formula": "Hf11Ge26O74", "method": "Quenched from the melt with the learned potential PET-MAD, which also gave the vibrations, and relaxed with its cell in r²SCAN (our DFT code). The gap with vibrations is from one snapshot, so its difference from the gap at rest is noisy. A gap is at Γ. It passes over one filled level for every 20 anions, and up to as many empty ones that are spread over fewer than ten atoms. The optical permittivity is from r²SCAN in VASP.", "check_against_measurements": {"summary": "Barriers for holes were compared with 18 photoemission values from three groups, mostly of simple oxides on GaN. A change of insulator within one group's values was 0.63 eV off, against 1.03 eV for predicting no change, but among the metal oxides alone it was hardly better than predicting no change. Barriers for electrons failed the same check (1.6 eV off, no better than no change), and oxynitrides, the interface's own dipole and the other properties are unchecked.", "properties": {"barrier for holes": {"bar": "missed, with an error in a change of 0.63 eV, where 0.5 was allowed and predicting no change gives 1.03", "least_change_taken_as_resolved": "0.65 eV"}}, "failed": {"barrier for electrons": "an error in a change of 1.63 eV, against a bar of 0.50 and 1.60 for predicting no change"}}, "known_limit": "Against 12 measured cases on GaN and SiC, ten of this method's conduction edges were within about 0.8 eV, as often high as low. MgO's was about 3 eV too low, and that of an oxide of Al and Ti 1.5 eV too high. So a change in the barrier for electrons between insulators was no better than predicting none.", "caveats": ["By our own rule, a cell is partly crystallised if its cations' strongest Bragg peak is over half a perfect crystal's. Glassy ones have 0.15 to 0.4 of it, and some lie between.", "The hybrid's gaps of these glasses can miss those of real films by about 2 eV either way. Silica's is 9.9 eV against a measured 8.9 (Afanas'ev and Stesmans, 2000), and MgO's barriers on GaN are 2.3 eV for holes and 0.1 for electrons, against a measured 1.2 and 2.8 (Supardan and colleagues, 2019)."], "quench_ps": 14.4, "partly_crystallised": false, "density_g_cm3": 4.593, "optical_permittivity_zz": 2.802, "gap_ev": {"r2scan": 3.847, "hse06": 5.005, "dielectric_dependent_pbe0": 6.867, "dielectric_dependent_pbe0_with_vibrations": 6.414}, "cations": {"Ge": {"anions_around": 4.0, "median_bond_angstrom": 1.745}, "Hf": {"anions_around": 5.727, "median_bond_angstrom": 2.059}}, "largest_force_left_ev_angstrom": 0.044, "structure_from_learned_potential": {"lattice_angstrom": [[12.119, 0.0, 0.0], [0.0, 12.119, 0.0], [0.0, 0.0, 12.119]], "sites_fractional": [["O", 0.3805, 0.7397, 0.2747], ["O", 0.925, 0.3353, 0.3078], ["O", 0.7703, 0.8964, 0.3145], ["O", 0.3181, 0.9044, 0.6549], ["Ge", 0.2925, 0.1862, 0.6715], ["Ge", 0.0838, 0.5486, 0.236], ["Ge", 0.1482, 0.5183, 0.8059], ["Ge", 0.4258, 0.6333, 0.527], ["O", 0.6729, 0.3873, 0.8852], ["O", 0.4876, 0.7116, 0.6331], ["O", 0.5372, 0.2112, 0.9462], ["Ge", 0.606, 0.7661, 0.0912], ["O", 0.2484, 0.0965, 0.2395], ["O", 0.2693, 0.8825, 0.097], ["O", 0.5212, 0.6264, 0.4166], ["Hf", 0.7847, 0.9017, 0.7882], ["Ge", 0.8181, 0.846, 0.439], ["O", 0.0892, 0.1881, 0.4088], ["O", 0.6896, 0.3483, 0.5041], ["Ge", 0.5068, 0.169, 0.8141], ["O", 0.0023, 0.3635, 0.5298], ["Ge", 0.1408, 0.3849, 0.0395], ["O", 0.8669, 0.5936, 0.9741], ["Ge", 0.9576, 0.4305, 0.6466], ["O", 0.2702, 0.3787, 0.097], ["O", 0.9629, 0.5787, 0.5931], ["Ge", 0.0413, 0.9061, 0.9093], ["O", 0.704, 0.2485, 0.2851], ["O", 0.3668, 0.1975, 0.7957], ["O", 0.2254, 0.5723, 0.2618], ["O", 0.6151, 0.7108, 0.226], ["O", 0.8071, 0.5459, 0.4128], ["O", 0.0851, 0.8135, 0.6024], ["Ge", 0.4972, 0.6476, 0.2744], ["O", 0.6285, 0.6533, 0.0017], ["O", 0.46, 0.4444, 0.9566], ["O", 0.6496, 0.5412, 0.5801], ["O", 0.6351, 0.1266, 0.4691], ["O", 0.7966, 0.0137, 0.9028], ["Ge", 0.5677, 0.351, 0.9772], ["Hf", 0.9848, 0.7298, 0.6968], ["Hf", 0.6062, 0.0685, 0.6154], ["O", 0.6965, 0.5885, 0.7833], ["O", 0.3179, 0.6623, 0.0137], ["O", 0.1699, 0.7946, 0.3328], ["O", 0.8401, 0.1927, 0.051], ["O", 0.3607, 0.942, 0.385], ["O", 0.3712, 0.1197, 0.5672], ["Hf", 0.9299, 0.3006, 0.1385], ["O", 0.8017, 0.4105, 0.1423], ["Hf", 0.361, 0.5126, 0.0611], ["Ge", 0.9354, 0.6934, 0.0567], ["O", 0.9633, 0.8839, 0.78], ["O", 0.1681, 0.899, 0.8442], ["O", 0.6828, 0.8872, 0.0936], ["O", 0.5798, 0.3499, 0.1198], ["O", 0.3958, 0.4955, 0.5474], ["Hf", 0.1637, 0.9478, 0.6872], ["Ge", 0.2646, 0.687, 0.3422], ["O", 0.4968, 0.4161, 0.7273], ["Hf", 0.0688, 0.8863, 0.4425], ["Ge", 0.7426, 0.6464, 0.9116], ["Ge", 0.3654, 0.4339, 0.6742], ["O", 0.0646, 0.4261, 0.1647], ["O", 0.2788, 0.5276, 0.7451], ["O", 0.8263, 0.406, 0.6916], ["Hf", 0.2597, 0.9346, 0.2527], ["O", 0.5181, 0.0263, 0.7769], ["O", 0.8897, 0.9788, 0.1292], ["O", 0.6, 0.2149, 0.7099], ["Ge", 0.3531, 0.801, 0.0109], ["Ge", 0.7241, 0.2272, 0.4251], ["O", 0.4515, 0.542, 0.1912], ["O", 0.709, 0.7809, 0.5028], ["Ge", 0.6816, 0.4826, 0.4489], ["O", 0.8245, 0.7524, 0.6823], ["O", 0.0749, 0.6413, 0.7947], ["O", 0.0256, 0.1728, 0.184], ["Ge", 0.3569, 0.9792, 0.5226], ["Ge", 0.6852, 0.3742, 0.2136], ["O", 0.1854, 0.9756, 0.5138], ["Ge", 0.9317, 0.5992, 0.4482], ["Ge", 0.969, 0.269, 0.4238], ["Ge", 0.1125, 0.1229, 0.2805], ["O", 0.0928, 0.9757, 0.3008], ["O", 0.9182, 0.9396, 0.4842], ["O", 0.0605, 0.4198, 0.7459], ["O", 0.1775, 0.4916, 0.9447], ["Ge", 0.8789, 0.0638, 0.0105], ["O", 0.8563, 0.1884, 0.4688], ["O", 0.1751, 0.1093, 0.6997], ["Hf", 0.4671, 0.8688, 0.7382], ["O", 0.4986, 0.9447, 0.5731], ["O", 0.0145, 0.0377, 0.9572], ["O", 0.7877, 0.7813, 0.9036], ["O", 0.6285, 0.4676, 0.3149], ["Ge", 0.8004, 0.8799, 0.1756], ["O", 0.0418, 0.5505, 0.3736], ["O", 0.0418, 0.6448, 0.1413], ["O", 0.9341, 0.7434, 0.429], ["O", 0.8459, 0.7436, 0.1578], ["Hf", 0.6629, 0.4181, 0.7277], ["O", 0.032, 0.3079, 0.9982], ["O", 0.3906, 0.8342, 0.8741], ["Hf", 0.6681, 0.7015, 0.6413], ["O", 0.0155, 0.7928, 0.9908], ["O", 0.4768, 0.822, 0.0815], ["O", 0.2968, 0.6841, 0.4831], ["O", 0.2779, 0.3246, 0.6365], ["O", 0.6266, 0.821, 0.7527], ["O", 0.7378, 0.9952, 0.6601]]}, "structure_after_r2scan": {"lattice_angstrom": [[12.409, 0.052, 0.009], [0.052, 12.417, -0.387], [0.009, -0.387, 11.828]], "sites_fractional": [["O", 0.3689, 0.7441, 0.2823], ["O", 0.9363, 0.3351, 0.3041], ["O", 0.7431, 0.8758, 0.3184], ["O", 0.3309, 0.9167, 0.6318], ["Ge", 0.3191, 0.1921, 0.6731], ["Ge", 0.0858, 0.5544, 0.2409], ["Ge", 0.1475, 0.5342, 0.8128], ["Ge", 0.41, 0.6376, 0.5362], ["O", 0.6844, 0.3868, 0.8773], ["O", 0.4876, 0.7183, 0.6332], ["O", 0.5632, 0.2121, 0.9479], ["Ge", 0.6009, 0.7456, 0.0996], ["O", 0.2376, 0.0822, 0.2289], ["O", 0.2719, 0.8704, 0.0915], ["O", 0.4837, 0.6027, 0.4122], ["Hf", 0.7805, 0.8922, 0.7991], ["Ge", 0.801, 0.8268, 0.4375], ["O", 0.09, 0.1893, 0.4004], ["O", 0.6847, 0.3453, 0.5135], ["Ge", 0.5266, 0.1693, 0.8129], ["O", 0.0158, 0.3671, 0.5301], ["Ge", 0.127, 0.4058, 0.0232], ["O", 0.8819, 0.6008, 0.9666], ["Ge", 0.9618, 0.4397, 0.6451], ["O", 0.2636, 0.3937, 0.0439], ["O", 0.9613, 0.5811, 0.5955], ["Ge", 0.0372, 0.9023, 0.9129], ["O", 0.7115, 0.2532, 0.2872], ["O", 0.396, 0.2162, 0.7959], ["O", 0.2207, 0.5824, 0.2742], ["O", 0.5952, 0.6998, 0.2374], ["O", 0.8175, 0.5102, 0.4245], ["O", 0.079, 0.8169, 0.5937], ["Ge", 0.4735, 0.643, 0.2721], ["O", 0.6464, 0.6328, 0.0146], ["O", 0.4774, 0.4359, 0.9446], ["O", 0.6436, 0.542, 0.578], ["O", 0.6599, 0.1202, 0.468], ["O", 0.7866, 0.0054, 0.9196], ["Ge", 0.5859, 0.3525, 0.9736], ["Hf", 0.9895, 0.7345, 0.6907], ["Hf", 0.6301, 0.0624, 0.6137], ["O", 0.7008, 0.5858, 0.7844], ["O", 0.3151, 0.6584, 0.9747], ["O", 0.1633, 0.8045, 0.3426], ["O", 0.8401, 0.1943, 0.0534], ["O", 0.3472, 0.9514, 0.3857], ["O", 0.3976, 0.1229, 0.5639], ["Hf", 0.9393, 0.2995, 0.1327], ["O", 0.8124, 0.4076, 0.1445], ["Hf", 0.3627, 0.5142, 0.0226], ["Ge", 0.9482, 0.6988, 0.0579], ["O", 0.9489, 0.8695, 0.7955], ["O", 0.1518, 0.9127, 0.8315], ["O", 0.6662, 0.8688, 0.1005], ["O", 0.5931, 0.3586, 0.1192], ["O", 0.3557, 0.5232, 0.5861], ["Hf", 0.1788, 0.9594, 0.6759], ["Ge", 0.2556, 0.6998, 0.3549], ["O", 0.5081, 0.4191, 0.7131], ["Hf", 0.0448, 0.8961, 0.4431], ["Ge", 0.7522, 0.642, 0.9168], ["Ge", 0.3708, 0.434, 0.6925], ["O", 0.073, 0.4314, 0.165], ["O", 0.2864, 0.4922, 0.8059], ["O", 0.8324, 0.4147, 0.6846], ["Hf", 0.2485, 0.9278, 0.2505], ["O", 0.5257, 0.0288, 0.7691], ["O", 0.853, 0.9953, 0.1553], ["O", 0.6181, 0.2082, 0.7075], ["Ge", 0.3531, 0.7919, 0.9963], ["Ge", 0.7333, 0.2279, 0.4281], ["O", 0.4317, 0.5488, 0.1684], ["O", 0.6986, 0.7615, 0.5031], ["Ge", 0.6851, 0.4727, 0.4526], ["O", 0.8241, 0.7447, 0.6814], ["O", 0.102, 0.658, 0.7709], ["O", 0.0255, 0.1674, 0.1708], ["Ge", 0.3952, 0.9853, 0.5169], ["Ge", 0.6983, 0.3732, 0.2143], ["O", 0.1203, 0.0038, 0.5313], ["Ge", 0.9249, 0.5922, 0.4491], ["Ge", 0.9769, 0.2737, 0.4211], ["Ge", 0.105, 0.1149, 0.2701], ["O", 0.0828, 0.9738, 0.2952], ["O", 0.8922, 0.9269, 0.481], ["O", 0.0638, 0.4372, 0.7449], ["O", 0.1188, 0.5294, 0.9566], ["Ge", 0.8682, 0.0605, 0.0276], ["O", 0.8652, 0.2022, 0.4699], ["O", 0.2148, 0.1113, 0.7108], ["Hf", 0.4724, 0.8723, 0.7323], ["O", 0.5236, 0.9414, 0.5594], ["O", 0.0012, 0.0233, 0.9816], ["O", 0.7776, 0.7773, 0.9115], ["O", 0.6336, 0.4654, 0.3171], ["Ge", 0.7843, 0.8794, 0.1784], ["O", 0.0392, 0.5495, 0.3785], ["O", 0.0376, 0.6525, 0.1581], ["O", 0.9134, 0.7291, 0.424], ["O", 0.8546, 0.7579, 0.1533], ["Hf", 0.6712, 0.4188, 0.7185], ["O", 0.0309, 0.3132, 0.9882], ["O", 0.3883, 0.8423, 0.8642], ["Hf", 0.6703, 0.6963, 0.6484], ["O", 0.0321, 0.7896, 0.9933], ["O", 0.4733, 0.7883, 0.0702], ["O", 0.2895, 0.7022, 0.4979], ["O", 0.2977, 0.323, 0.6339], ["O", 0.6247, 0.8228, 0.757], ["O", 0.7483, 0.984, 0.6677]]}, "run_times": ["r²SCAN and HSE06 on the channel's crystal in our DFT code (4 atoms): 11 s on 16 vCPUs (Intel Xeon).", "melt, quench and vibrations of the glass with PET-MAD, 6 runs (111 atoms): 2,242 to 2,909 s each on 4 vCPUs (AMD EPYC).", "r²SCAN relaxation of the glass in our DFT code, 6 runs (111 atoms): 162 to 898 s each on 16 vCPUs (AMD EPYC).", "levels of the glass in our DFT code, once with HSE06 and twice with dielectric-dependent PBE0, 6 runs (111 atoms): 508 to 974 s each on 16 vCPUs (AMD EPYC).", "melt and quench of the insulator on the channel with PET-MAD, 10 runs (297 atoms): 1,181 to 2,444 s each on 16 vCPUs (AMD EPYC, Intel Xeon).", "r²SCAN relaxation of the stack in our DFT code, 10 runs (387 atoms): 442 to 1,421 s each on 16 vCPUs (AMD EPYC, Intel Xeon)."]}